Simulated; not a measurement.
{"formula": "Ca4Ta2O9", "space_group": "P2_1/c", "property": "point defect", "of": {"defect": "Ti on Ta's site", "site": ["Ta", "4e", 0.3322, 0.5105, 0.1641]}, "method": {"name": "r²SCAN supercell at one k-point, searched from several starting structures in PBEsol, relaxed in VASP, given its energies by single points in our DFT code, corrected for its size, and set against HSE06's band edges", "program": "VASP 6.6.1 for the supercells' structures, with our DFT code for their energies, our DFT code for the band edges and the permittivity, and pydefect 0.10.1 for the correction", "known_error": "Twenty-four acceptors' levels were 0.26 eV from measured ones on average, and mostly too deep; formation energies were 0.5 eV off for Schottky and Frenkel pairs, nearly all in halides, and a like calculation of neutral oxygen vacancies was 0.8 eV off. All those tests but the oxygen vacancies' had VASP's energies for the supercells, and not our DFT code's. The cells weren't relaxed again in our DFT code, which would usually change the energies only slightly. A capture's relaxation and emission peak are more sensitive to that."}, "notes": ["The remaining notes are on the crystal's structure and ground state.", "In a wide-gap oxide of Ti, V, Nb, Ta, Mo or W, the gap in r²SCAN is typically 0 to 15% below the measured edge of absorption, by our tests."], "caution": "Some of these results are doubtful; see the notes after them.", "structure": {"cell": {"a": 9.807, "b": 5.519, "c": 17.046, "beta": 124.04}, "sites": [["Ca", "2a", 0, 0, 0], ["Ca", "2d", 0.5, 0, 0.5], ["Ca", "4e", 0.0463, 0.0196, 0.395], ["Ca", "4e", 0.2855, 0.5033, 0.7709], ["Ca", "4e", 0.3773, 0.0183, 0.0715], ["Ta", "4e", 0.174, 0.5079, 0.3358], ["Ta", "4e", 0.3322, 0.5105, 0.1641], ["O", "4e", 0.0458, 0.699, 0.7498], ["O", "4e", 0.1226, 0.6154, 0.4238], ["O", "4e", 0.172, 0.1702, 0.5533], ["O", "4e", 0.1979, 0.7039, 0.6293], ["O", "4e", 0.2236, 0.0923, 0.735], ["O", "4e", 0.2638, 0.2103, 0.4038], ["O", "4e", 0.378, 0.6783, 0.3987], ["O", "4e", 0.4434, 0.6183, 0.1069], ["O", "4e", 0.48, 0.2089, 0.2176]], "relaxed_in": "r²SCAN", "starting_structure": "a calculated one from the Materials Project"}, "values": {"host_band_gap_eV": 5.58, "stable_charges": [2, 1, -1, -2], "transition_levels": [{"charges": "+2/+1", "above_valence_band_eV": null, "below_conduction_band_eV": null}, {"charges": "+1/-1", "above_valence_band_eV": 1.32, "below_conduction_band_eV": 4.26}, {"charges": "-1/-2", "above_valence_band_eV": 5.34, "below_conduction_band_eV": 0.24}], "formation_energy_with_fermi_level_at_valence_band_top_eV": {"+2": null, "+1": null, "0": 1.63, "-1": 2.79, "-2": 8.13}, "formation_energy_with_fermi_level_in_mid_gap_eV": 0.0, "growth_for_these_energies": {"favours_the_defect": "most", "chemical_potentials_from_elements_at_0_K_eV": {"Ti": -8.57, "Ta": -9.38}, "in_equilibrium_with": ["O₂ gas at 1000 K and 1 bar", "solid Ca₂TiO₄ (structure by analogy)"]}, "unpaired_electrons": {"+2": null, "+1": null, "-1": 0, "-2": 1}, "capture_of_a_carrier": {"charge_before": 0, "captures": "electron", "zero_phonon_line_eV": 4.42, "relaxation_energy_eV": null, "mean_phonon_energy_meV": null, "huang_rhys_factor": null, "classical_barrier_to_nonradiative_capture_eV": null, "emission_peak_if_radiative_eV": null, "emission_width_at_300_K_eV": null}}, "ground_state": {"method": "r²SCAN", "program": "our DFT code", "energy_above_hull_meV_per_atom": 0, "magnetic_order": "none"}, "notes_on_the_results": {"notes": ["Charges from +3 to −2 were calculated, in a supercell of 120 atoms whose images lie 11.0 Å apart. There, at one mean-value k-point, away from Γ, VASP relaxed 19 defect structures with PBEsol, and then, with r²SCAN, the best at each charge that the defect held. A relaxation stops, often at its first step in the second functional, once it is predicted to gain under 4 meV more in the first or 8 meV in the second, and that gain is counted. One that runs out of steps may have up to 50 meV left. The size correction (after Kumagai and Oba) uses a static permittivity of 19 to 36 by axis. Of two sites it is on the one that is lowest at a charge of −1, by 0.03 eV in PBEsol. Its other charges were started only there, and on another site its levels may differ.", "Aligned by the mean electrostatic potential, HSE06's valence-band top lies 0.74 eV below r²SCAN's, and its conduction-band bottom 0.34 eV above r²SCAN's, whose gap is 4.50 eV with the supercell's settings. These values leave out spin–orbit coupling, which narrows the ground state's gap by 0.05 eV. Unless it is said below, a deep level stays put while those edges move, so its depth changes by that edge's shift.", "The formation energies and levels are from single points in our DFT code with r²SCAN, at the same k-point, on the structures that VASP relaxed: the perfect cell's and the defect's at charges of +2, +1, 0, −1 and −2. The elements' energies are our DFT code's too, as the chemical potentials are. The structures, the spins, the orbitals that decide which states count and the relaxation that follows a capture are VASP's. So are r²SCAN's own gap and band edges above, and the energy by which the perfect crystal traps a carrier, which therefore compares only roughly with the energies here. Any other structure's energy is VASP's, plus the two codes' difference at the nearest of those charges.", "The level (+1/−1) takes more than one electron at once (negative U), and there the charge 0 lies 0.16 eV higher.", "At a charge of −1, it has 6 O at 1.85 to 2.22 Å, where Ta had 6 O at 1.92 to 2.12 Å. At a charge of −2, with one unpaired electron and 75% of the atoms' spin on one Ti, it has 6 O at 1.95 to 2.20 Å, where Ta had 6 O at 1.92 to 2.12 Å. At a charge of +1, it has 6 O at 1.84 to 2.10 Å, where Ta had 6 O at 1.92 to 2.12 Å, and lies 0.3 Å off the site, and 2 O atoms have moved 0.7 Å off their sites, and two O have formed a bond of 1.50 Å. At a charge of +2, with one unpaired electron and 87% of the atoms' spin on two O, it has 6 O at 1.79 to 2.23 Å, where Ta had 6 O at 1.92 to 2.12 Å, and lies 0.4 Å off the site, and one O atom has moved 0.9 Å off its site, and two O have formed a bond of 1.50 Å.", "At a charge of 0 the defect can capture an electron from the conduction-band bottom, which frees 4.42 eV. The energy that the atoms then give to phonons is too sensitive to the small forces that were left on the initial structure, so it isn't given, and nor is what follows from it. Any error in HSE06's gap passes into these energies. This capture is at the level (0/−1), 1.16 eV above the valence-band top and 4.42 eV below the conduction-band bottom. That isn't among the levels above, since the state at a charge of 0 misses being stable by 0.16 eV where it comes nearest. In that state, with one unpaired electron and 86% of the atoms' spin on two O, it has 6 O at 1.84 to 2.16 Å, where Ta had 6 O at 1.92 to 2.12 Å. Transitions within Ti's own d or f shells weren't calculated. The electron is taken from its band's edge, though by this method it first traps itself in this crystal, by 0.35 eV, which would lower the zero-phonon line by as much.", "Where Ti has a partly filled d or f shell, its levels are less sure, since r²SCAN misplaces such a shell. That near the conduction-band bottom, and at so high a charge, (−1/−2) may not lie in the gap at all, given the error of the correction for the cell's size.", "O₂ is taken as no richer than at 1000 K and 1 bar, and all else is at 0 K. With the Fermi level near enough to the valence-band top, or less than 2.79 eV below the conduction-band bottom, its energy is below zero, so it would form until it had pushed the Fermi level back.", "The level (−1/−2) lies inside r²SCAN's own conduction band, and would leave the gap if it moved with that edge to HSE06's. By this method, the last hole at a charge of +2 is bound hardly more deeply, if at all, than one that traps itself in the perfect crystal, which gains 1.06 eV with its self-interaction avoided. So it may belong or pass to the host, and that charge may not be stable. By this method, the last electron at a charge of −2 is bound hardly more deeply, if at all, than one that traps itself in the perfect crystal, which gains 0.35 eV with its self-interaction avoided. So it may belong or pass to the host, and that charge may not be stable. This Ti has no valence electron left to give once the defect's charge is −1, so at +1 the further holes are on the host's atoms. Only the nearest neighbours are listed, so longer bonds may be left out. In such a compound of Ta, HSE06's gap may be too wide as well as too narrow, and the levels' depths err with it. The edges' error also passes into the formation energies of charged states, and of those with a shallow or localised carrier.", "With two or more holes, this defect may have a lower structure than the search found, since two O atoms can then bond, and not every pair was tried. So the values that this is likeliest to change aren't given, and the others are for the structures that were found."]}, "run_times": {"this_property": ["Our DFT code, r²SCAN single point (60 atoms, 16 k-points): 13 s on 16 vCPUs (AMD EPYC).", "Our DFT code, HSE06 single point with band energies (60 atoms, 8 k-points, bands at 3 k-points): 5.3 min on 32 vCPUs (AMD EPYC).", "Our DFT code, r²SCAN single point with band energies (60 atoms, 30 k-points, bands at 4 k-points): 22 s on 16 vCPUs (AMD EPYC).", "Our DFT code, r²SCAN DFPT Γ-point phonons, permittivity and Born charges with their ground state (60 atoms, 16 k-points, further k-points of its own for the field's response): 6.3 min on 16 vCPUs (AMD EPYC).", "pydefect, finite-size charge corrections, 23 runs: 2 to 3 s each on 4 vCPUs (AMD EPYC), summing to 54 s.", "Our DFT code, r²SCAN single point, 6 runs (120 atoms, 1 k-point): from 19 s to 3.3 min (spin-polarised, charged cell) on 4 vCPUs (Intel Xeon), summing to 13 min.", "Its runs, timed or not, include those on the perfect crystal, and any on an element, but not those behind its hull of competing phases."]}}